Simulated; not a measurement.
{"formula": "Y3MnAu5", "space_group": "R-3", "property": "magnetic moments under pressure", "method": {"name": "r²SCAN, from cells of slightly less and more volume with the shape and atoms relaxed, at 0 K", "program": "dft", "known_error": "In our tests of r²SCAN on three strongly magnetic metals, the net moment's fall with pressure was within 12% of the measured one in two of them, but three times too small in YFe₂, and in 29 crystals whose d ln m/d ln V was 1 or more, another meta-GGA found no magnetic order in half, and typically differed by a factor of two in the rest."}, "notes": ["The values leave out spin–orbit coupling.", "The remaining notes are on the crystal's structure and ground state.", "r²SCAN can give a metal moments that are too large, or that the real one lacks, and can choose the wrong order."], "caution": "The crystal's structure or ground state is in some doubt; see the notes after the results.", "structure": {"cell": {"a": 8.513, "c": 18.156}, "sites": [["Y", "18f", 0.0104, 0.289, 0.0987], ["Mn", "6c", 0, 0, 0.3462], ["Au", "3a", 0, 0, 0], ["Au", "3b", 0, 0, 0.5], ["Au", "6c", 0, 0, 0.1992], ["Au", "18f", 0.004, 0.3863, 0.9367]], "relaxed_in": "r²SCAN", "starting_structure": "a measured one from the Crystallography Open Database"}, "values": {"log_moment_slope_with_log_volume": 0.25, "hydrostatic_bulk_modulus_GPa": 99.1}, "ground_state": {"method": "r²SCAN", "program": "dft", "energy_above_hull_meV_per_atom": 16, "magnetic_order": "antiferromagnetic", "kind_of_order_is_decided_in_this_method": false}, "notes_on_the_results": {"notes": ["With 2% less and more volume (steps of 0.02 in ln V), and the shape and atoms relaxed, in the same magnetic order, the pressure changes by +2.08 and −1.89 GPa, which is a bulk modulus of 99.1 GPa. Each 1% of volume changes a by 0.34% and c by 0.33%.", "The integral of the spin density's size, which is 0.57 μB per atom, changes by −0.51% when squeezed and by +0.48% when stretched, so d ln m/d ln V is 0.25.", "The remaining notes are on the crystal's structure and ground state.", "The magnetic order is undecided, since the lowest states are too close to rank with confidence."]}, "run_times": {"this_property": ["r²SCAN relaxation in a fixed cell, 5 runs (36 atoms, 196 k-points, spin-polarised): from 2.6 min (1 step) to 5.9 min (4 steps) on 16 vCPUs (AMD EPYC), summing to 20 min."]}}